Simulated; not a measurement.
{"compound": "Zr(C15H27NSi)(C5H5)(Me)", "formula": "C21H35NSiZr", "g_per_mol": 420.8, "ligands_with_charges_guessed_from_their_bond_lengths": {"C15H27NSi": "Cc1c(C)c(C)[c-]([Si](C)(C)[N-]C(C)(C)C)c1C, bound by 5 C and 1 N", "C5H5": "c1cc[cH-]c1, bound by 5 C", "Me": "[CH3-], bound by 1 C"}, "crystal": "The start is a measured structure (at 173 K, Jin et al., 2002, doi:10.1039/b201346k; COD 7114117). Some of its sites were disordered, and only one of each was kept. As it's used here, it's in Pna2_1 and is made of molecules, with 4 C21H35NSiZr in a primitive cell.", "method": "Plane-wave PAW DFT in VASP 6.6.1, at 520 eV, without spin–orbit coupling. rev-vdW-DF2 relaxed the crystal, with its cell and in its starting symmetry unless a mode at Γ proved clearly unstable, and the free molecule. r²SCAN-D4, r²SCAN+rVV10 and, in all but the dearest crystals, PBE0-D4 are single points on those structures. The compound is taken to stay this crystal and to evaporate whole: melting, other crystal forms, the loss of a ligand and decomposition weren't calculated, so a value doesn't show that it can be sublimed. Each molecule is in a cube that keeps it over 9 Å from its images, with a dipole correction. The crystal's k-mesh is 2×2×1 for its energies, in a primitive cell of 9.9×13.4×15.7 Å, and repeats over at least 10.5 Å for its relaxation. PBE0's exact exchange is cut off at 7 Å in both phases. No larger or smaller molecule was tried in the vapour. Its vibrations weren't calculated, so it has no vapour pressure, and the crystal's stability is untested.", "known_errors": ["In a check against measurements, rev-vdW-DF2 met our marks for enthalpies and temperatures, but missed our mark for changes between like compounds. They're mostly halides, carbonyls, cyclopentadienyls and β-diketonates, with no amide or alkoxide. Some vibrations, single points and gases' shapes were redone after its first scores.", "On 69 measured crystals the enthalpy's mean error was 13% in rev-vdW-DF2, 13% in r²SCAN-D4, 19% in r²SCAN+rVV10 and 11% in PBE0-D4, with biases of +8%, +3%, +17% and +3%. Part of that is the measurements', as two of one compound differ by 13% on average, in the 39 that have several. In rev-vdW-DF2 the change between 92 like pairs was off by 14 kJ/mol (81% of its mean size), with the right sign in 40 of the 53 changes of 10 kJ/mol or more.", "On 29, the kelvins at which a measured pressure is reached were off by 8%, 12%, 8% and 12%, in that order of methods, and the pressures by a mean 1.0, 1.6, 1.0 and 1.7 powers of ten. For the 16 metal-organics, hypothetical packings included, log10 of the calculated pressure over the measured one averaged +1.2, +1.9, +0.1 and +2.4, and 9 M(acac)3's entropies of sublimation were 12 to 20% too high, which r²SCAN+rVV10's high enthalpies offset.", "Hypothetical packings were off by 24% in 25 enthalpies and 15% in 6 temperatures, in rev-vdW-DF2. The worst temperature, ZrBr4's, was off by -44%.", "A second DFT program, our DFT code, repeated 44 early crystals' static energies on the same structures. It differed by a mean 1.5% in r²SCAN+rVV10, but was always lower in rev-vdW-DF2: by 4 to 7% for compounds with carbon, and by up to 18% for halides.", "In small crystals, 680 eV (six tested) or finer grids (five) moved the static energies by 0.6% at most. Another 3 Å on the least vacuum and the mesh's least repeat (eleven) moved them by up to 0.3%, or 2% in SbI3. A larger cell for the vibrations moved six crystals' entropies by up to 1.6%, and their lowest optical modes by up to 7%, but in 39 whose first cell had forces of over 0.04 eV/Å it moved the entropy by up to 6%, and in 17 of those a low mode by 10 to 58%. ", "For a random 30 early molecules of over 35 atoms, a longer search of the gas's shapes, from another seed, gained at most 0.6 kJ/mol (0.3% of the static energy). "], "spin": {"net_unpaired_electrons": "0", "about": "No other spin of the crystal's own molecule was calculated."}, "sublimation": [{"change": "Zr(C15H27NSi)(C5H5)(Me), crystal → Zr(C15H27NSi)(C5H5)(Me), gas", "static_energy_kJ_per_mol": {"rev-vdW-DF2": 128.2, "r²SCAN-D4": 108.1, "r²SCAN+rVV10": 129.7, "PBE0-D4": 103.0, "range": "26.7 kJ/mol, 23% of their mean size"}, "enthalpy_at_298_K_kJ_per_mol_guessed_as_2RT_less": {"rev-vdW-DF2": 123.2, "r²SCAN-D4": 103.1, "r²SCAN+rVV10": 124.8, "PBE0-D4": 98.1, "range": "26.7 kJ/mol, 24% of their mean size"}}], "parts_of_the_first_static_energy_kJ_per_mol": {"parting_the_rigid_molecules_in_rev-vdW-DF2": 130.6, "their_relaxing_in_the_gas_in_rev-vdW-DF2": -2.4, "the_D4_term_of_r²SCAN-D4": 78.1, "the_D4_term_of_PBE0-D4": 120.9}, "in_rev-vdW-DF2": {"mean_bonds_Å": {"measured": {"Zr–N": 2.128, "Zr–C": 2.53}, "relaxed_crystal": {"Zr–N": 2.16, "Zr–C": 2.527}, "gas": {"Zr–N": 2.151, "Zr–C": 2.531}}, "crystal": {"density_g_per_cm3": 1.342, "short_contacts_between_molecules_Å": {"C···H": 2.6, "H···H": 2.03, "C···C": 3.27}, "space_group": "Pna2_1", "hall_symbol": "P 2c -2n", "cell_Å_and_degrees": [15.651, 9.937, 13.398, 90.0, 90.0, 90.0], "fractional_sites": "Zr 0.0340 0.2528 0.1787; Si 0.1453 0.5078 0.1701; N 0.0374 0.4696 0.1898; C 0.9282 0.6024 0.0949; C 0.9006 0.5264 0.2717; C 0.0047 0.7071 0.2366; C 0.1575 0.0058 0.3249; C 0.1689 0.9689 0.0909; C 0.1819 0.3162 0.3740; C 0.1893 0.2573 0.9903; C 0.9690 0.5729 0.1971; C 0.2028 0.6166 0.2650; C 0.1713 0.5872 0.0459; C 0.9797 0.1901 0.3320; C 0.8853 0.2528 0.0986; C 0.9456 0.2665 0.0199; C 0.8948 0.1225 0.1402; C 0.9924 0.1447 0.0133; C 0.9613 0.0557 0.0881; C 0.1640 0.1175 0.2502; C 0.1662 0.1014 0.1440; C 0.1754 0.2567 0.2714; C 0.1769 0.2311 0.0999; C 0.1822 0.3290 0.1787; H 0.9774 0.6321 0.0403; H 0.8818 0.6859 0.1011; H 0.8940 0.5146 0.0652; H 0.8704 0.4313 0.2492; H 0.8501 0.6033 0.2792; H 0.9303 0.5100 0.3453; H 0.0510 0.7504 0.1834; H 0.0368 0.6940 0.3090; H 0.9527 0.7810 0.2462; H 0.2209 0.9624 0.3411; H 0.1165 0.9234 0.2980; H 0.1303 0.0404 0.3961; H 0.2356 0.9346 0.0815; H 0.1356 0.8906 0.1339; H 0.1398 0.9720 0.0160; H 0.2471 0.3549 0.3875; H 0.1687 0.2405 0.4318; H 0.1370 0.4001 0.3852; H 0.2511 0.3077 0.9774; H 0.1393 0.3217 0.9577; H 0.1902 0.1626 0.9477; H 0.2005 0.7239 0.2444; H 0.2709 0.5868 0.2660; H 0.1784 0.6072 0.3417; H 0.1513 0.6935 0.0436; H 0.1409 0.5362 0.9824; H 0.2412 0.5847 0.0339; H 0.9769 0.0794 0.3403; H 0.9139 0.2287 0.3408; H 0.0183 0.2297 0.3945; H 0.8380 0.3267 0.1215; H 0.9553 0.3553 0.9736; H 0.8576 0.0823 0.2019; H 0.0423 0.1226 0.9592; H 0.9845 0.9541 0.1025"}, "gas": {"Zr(C15H27NSi)(C5H5)(Me)": {"search": "The learned potential OrbMol-v2 relaxed 24 shaken starts, with any groups turned, and no other isomer tried. DFT relaxed the shape that it has in the crystal's start, and the potential's lowest. They ended within 0.3 kJ/mol.", "ligand_atoms_at_bonding_distance": "Zr has 11 C and 1 N", "dipole_D": 1.69, "structure_Å": "Zr -0.371 -0.578 0.276; Si 1.387 1.759 -0.652; N 1.066 0.917 0.848; C 0.610 2.313 2.869; C 1.880 0.137 3.047; C 2.930 2.116 2.003; C -0.072 -3.163 -2.357; C -2.663 -1.410 -2.547; C 2.411 -1.247 -1.814; C -1.881 1.644 -1.998; C 1.596 1.363 2.165; C 3.177 1.952 -1.232; C 0.664 3.503 -0.734; C 0.738 -2.509 0.846; C -1.623 -0.459 2.546; C -2.233 0.485 1.675; C -1.873 -1.756 2.033; C -2.864 -0.232 0.629; C -2.634 -1.619 0.845; C -0.131 -1.692 -2.082; C -1.317 -0.896 -2.135; C 0.972 -0.822 -1.857; C -0.949 0.465 -1.917; C 0.478 0.525 -1.732; H 0.402 3.189 2.235; H 1.030 2.674 3.823; H -0.344 1.816 3.087; H 0.978 -0.469 3.203; H 2.263 0.445 4.034; H 2.633 -0.507 2.565; H 2.803 3.050 1.433; H 3.677 1.490 1.491; H 3.332 2.388 2.992; H -0.003 -3.358 -3.442; H -0.971 -3.682 -1.990; H 0.797 -3.634 -1.877; H -2.741 -1.436 -3.649; H -2.836 -2.437 -2.193; H -3.489 -0.786 -2.179; H 2.970 -0.800 -2.653; H 2.506 -2.338 -1.896; H 2.911 -0.941 -0.883; H -1.555 2.337 -2.790; H -1.930 2.225 -1.064; H -2.904 1.326 -2.243; H 3.630 2.875 -0.839; H 3.172 2.025 -2.334; H 3.828 1.111 -0.958; H 1.299 4.202 -0.165; H -0.353 3.568 -0.322; H 0.636 3.863 -1.776; H 0.183 -3.420 0.559; H 0.887 -2.553 1.939; H 1.734 -2.562 0.376; H -1.085 -0.230 3.461; H -2.222 1.568 1.788; H -1.533 -2.691 2.468; H -3.433 0.208 -0.185; H -2.980 -2.433 0.211"}}}, "run_times": ["r²SCAN single point on a molecule, to choose its spin, in VASP (59 atoms): 85 s on 16 vCPUs (Intel Xeon).", "rev-vdW-DF2 relaxation of a crystal and its cell in VASP (236 atoms): 5,656 s on 32 vCPUs (AMD EPYC).", "single points on a crystal, up to r²SCAN+rVV10, in VASP (236 atoms): 804 s on 32 vCPUs (AMD EPYC).", "single points on a crystal, up to PBE0, in VASP (236 atoms): 2,047 s on 32 vCPUs (AMD EPYC).", "rev-vdW-DF2 single point on a molecule in its crystal's shape, in VASP (59 atoms): 144 s on 16 vCPUs (AMD EPYC).", "a search of a molecule's shapes, with the learned potential OrbMol-v2 (59 atoms): 257 s on 8 vCPUs (Intel Xeon).", "rev-vdW-DF2 relaxation of a molecule in VASP, 2 runs (59 atoms): 1,153 to 3,367 s each on 16 vCPUs (AMD EPYC, Intel Xeon).", "single points on a molecule, up to r²SCAN+rVV10, in VASP (59 atoms): 460 s on 16 vCPUs (AMD EPYC).", "single points on a molecule, up to PBE0, in VASP (59 atoms): 255 s on 16 vCPUs (Intel Xeon)."]}